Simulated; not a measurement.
{"fragment": "Cu(hfac)", "formula": "CuC5HO2F6", "abbreviations": {"hfac": "hexafluoroacetylacetonate, C5HO2F6"}, "face": "θ-CuAl₂(101)", "about": "Part of a network of reactions for the thermal atomic layer deposition of CuAl2 on itself. The slab was cut from the crystal at rev-vdW-DF2's lattice (a = 6.044, c = 4.870 Å), and is 6.3 Å thick, with its lowest 42% of atoms held and Al and Cu outermost. In rev-vdW-DF2 its surface energy is 20% above that of the lowest face that was tried, (001), at chemical potentials midway between those of the film's equilibria with its two neighbouring solids. In rev-vdW-DF2's tests of this slab with Cl, CO and an adatom, a finer k-mesh than the energies' moved an energy of adsorption by up to 0.03 eV (2.5%), a wider cell (where the site was the same) by 0.01 eV (1.1%), and more held layers by 0.11 eV (10.4%), where the percentages are of those energies' mean size. By rev-vdW-DF2's static energies this ending would take up more Al even at the film's Al-poor limit, so a lone fragment here binds to a face that would probably be partly covered. The film is taken to be this form of the crystal, though it may grow in another, or be amorphous.", "method": "Plane-wave PAW DFT. rev-vdW-DF2 made the structures and vibrations, from starts that learned potentials proposed, and r²SCAN+rVV10, optB88-vdW and RPBE are single points on those structures. optB88-vdW is close kin to rev-vdW-DF2, so their agreement shows little, and RPBE has no dispersion, so it binds large fragments too weakly. A star marks what is adsorbed. Each fragment is alone in its cell on a clean face, where a film that grows is crowded and rough. Energies are electronic, with no zero-point energy unless they say so. The slab is Al64Cu32, with its lowest 40 atoms held, in a cell of 1.88 nm² by 25 Å, with a dipole correction. Its k-mesh is 2×2 shifted for structures and 2×2 shifted for energies, which are extrapolated from a Gaussian smearing of 0.2 eV. Each energy had a search for lower electronic states. rev-vdW-DF2's also tested for a magnet, and the other methods have spin only where it found one. Free molecules and solids were relaxed in rev-vdW-DF2 too, in cells and meshes of their own, and each method has one cutoff for them and the slab. Atoms count as bonded within 1.22 times the sum of their covalent radii plus 0.1 Å, and hollows of different stacking aren't told apart. Wavenumbers are with the slab held still, so by the reduced mass the stretch of a bond to one of its atoms is too low, by up to about half where that atom is much the lighter.", "search": "The learned potential PET-MAD relaxed 112 starts, which were made by docking it at random sites. It then tried 96 changes to the lowest. Another learned potential relaxed 144 more starts. DFT relaxed 5 of the proposed structures. Its state came from none of those searches' starts, but from a second search or a saddle's descent.", "known_errors": ["Against 9 binding energies of H, O and small molecules on Ru, Rh and Ir, derived from measurements, the mean absolute error was 0.33 eV (29% of the mean size) in rev-vdW-DF2, 0.49 (43%) in r²SCAN+rVV10, 0.33 (29%) in optB88-vdW and 0.29 (25%) in RPBE. In rev-vdW-DF2, all of them were too strong. RPBE's error is mostly that of NH₃ and two alkanes, which it binds too weakly or not at all. In rev-vdW-DF2, 7 differences between them of over 0.2 eV (0.61 on average) were 25% off, and 100% had the right sign. So rev-vdW-DF2 missed our pass mark (0.2 eV and 25%, with differences under 50% off and 85% right in sign). Trends between faces are barely tested. No measured case had a halogen, a precursor or a large ligand, or was on Mo or a compound.", "In all 26 whole reactions that were checked against tabulated enthalpies (of metal halides, carbonyls and RuO₄), all four methods put the way from the gaseous precursor to the film too far uphill, by a mean 1.6 to 1.9 eV a molecule (47% to 57% of the mean size). Their spread doesn't show this error, and how it's shared among the steps is unknown.", "A random 75 early fragments were searched again, about three times as hard and from another seed. In rev-vdW-DF2 that found a state over 0.1 eV lower (3% of a mean formation energy) in 6 of them, by at most 0.8 eV. The larger ones among them had had about 50 to 65 starts on PET-MAD, where later ones have 112."], "first_starts_that_became_something_else_on_PET-MAD": {"Cu* + hfac*": 12, "Cu(CF2C(O)CHC(CF3)O)* + F*": 10, "Cu* + CF2C(O)CHC(CF3)O* + F*": 4, "Cu(CF2C(O)CHFC(CF2)O)* + F*": 1, "others": 4}, "formation_energy_eV": {"reaction": "Cu(solid) + 2 H2O(g) + 5 CH4(g) + 6 HF(g) → Cu(hfac)* + 14.5 H2(g)", "rev-vdW-DF2": 7.63, "r²SCAN+rVV10": 8.08, "optB88-vdW": 7.21, "RPBE": 10.62, "range": "3.41 eV, 41% of their mean size (0.87 eV without RPBE)", "signs": "agree"}, "in_rev-vdW-DF2": {"bonded": "Cu to 5 Al and 1 Cu; O to 1 Al (×2); C to 1 Cu", "bonds_to_the_slab_Å": {"Cu1–Al(s)": [2.45, 2.5, 2.64, 2.65, 2.74], "Cu1–Cu(s)": [2.5], "O2–Al(s)": [1.8], "C3–Cu(s)": [2.06], "O7–Al(s)": [1.77]}, "own_bonds_Å": {"Cu1–O2": 2.08, "O2–C3": 1.47, "C3–C4": 1.49, "C4–C6": 1.36, "C6–O7": 1.33, "C6–C8": 1.52, "C8–F9": 1.36, "C8–F10": 1.36, "C8–F11": 1.35, "C3–C12": 1.53, "C12–F13": 1.36, "C12–F14": 1.36, "C12–F15": 1.38}, "bader_charge_e": -2.72, "bader_charges_e": {"Cu1": -0.6, "O2": -1.25, "C3": 0.24, "C4": -0.06, "C6": 0.62, "O7": -1.35, "C8": 1.73, "F9": -0.62, "F10": -0.65, "F11": -0.64, "C12": 1.69, "F13": -0.64, "F14": -0.62, "F15": -0.66}, "work_function_eV": {"clean": 4.58, "with_it": 5.07}, "d_band_centre_of_the_bonded_atoms_when_clean_eV": -3.3, "largest_move_of_a_slab_atom_Å": 0.16, "poses_and_their_eV_above_it_on_the_structures_mesh": [["Cu to 5 Al and 1 Cu; O to 1 Al (×2); C to 1 Cu", 0.0], ["Cu to 5 Al and 1 Cu; O to 1 Al (×2)", 0.4], ["Cu to 5 Al and 1 Cu; O to 1 Al (×2); C to 1 Cu; C to 1 Al", 0.41], ["Cu to 5 Al and 1 Cu; O to 1 Al; C to 1 Al and 1 Cu; O to 2 Al", 0.44]], "structure_Å": "Cu1 0.00 0.00 0.45; O2 -1.71 -0.64 1.44; C3 -2.04 -2.07 1.56; C4 -0.90 -2.79 2.20; H5 -0.23 -2.17 2.80; C6 -0.70 -4.13 2.22; O7 -1.38 -5.08 1.58; C8 0.37 -4.72 3.13; F9 -0.20 -5.28 4.23; F10 1.07 -5.70 2.51; F11 1.26 -3.79 3.56; C12 -3.25 -2.13 2.49; F13 -3.71 -3.39 2.65; F14 -3.00 -1.64 3.73; F15 -4.30 -1.38 2.01; Al(s) 0.43 0.11 -1.96; Al(s) -0.53 2.39 -0.55; Al(s) 0.04 -2.48 -0.72; Cu(s) 2.13 -1.11 -0.26; Al(s) -2.61 -0.11 -0.03; Al(s) 2.04 1.39 0.07; Cu(s) -2.56 -2.73 -0.32; Al(s) -2.08 -5.13 -0.04"}, "run_times": ["a search for a fragment's poses with the learned potential PET-MAD (111 atoms): 1,250 s on 16 vCPUs (Intel Xeon).", "relaxations with a learned potential, and not DFT (111 atoms): 44 s on one shared H100.", "rev-vdW-DF2 relaxation of a slab, 6 runs (96 to 111 atoms): 142 to 938 s each on 16 vCPUs (AMD EPYC, Intel Xeon).", "rev-vdW-DF2 single point on a slab, with a search for lower electronic states, 3 runs (96 to 111 atoms): 40 to 200 s each on 16 vCPUs (AMD EPYC, Intel Xeon).", "r²SCAN+rVV10 single point on a slab, with a search for lower electronic states, 2 runs (96 to 111 atoms): 136 to 326 s each on 16 vCPUs (Intel Xeon).", "optB88-vdW single point on a slab, with a search for lower electronic states, 2 runs (96 to 111 atoms): 31 to 62 s each on 16 vCPUs (AMD EPYC).", "RPBE single point on a slab, with a search for lower electronic states, 2 runs (96 to 111 atoms): 27 to 45 s each on 16 vCPUs (AMD EPYC).", "rev-vdW-DF2 force constants of an adsorbate by finite differences in the DFT code, 3 runs (111 atoms): 567 to 731 s each on 16 vCPUs (AMD EPYC)."]}